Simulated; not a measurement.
{"formula": "Ir2CrGa", "space_group": "I4/mmm", "property": "altermagnetism and spin splitting", "method": {"name": "r²SCAN", "program": "dft", "known_error": "Its classing of a given order agreed with a second analysis for all 137 antiferromagnets in our tests, so it is as sure as the calculated order and structure."}, "notes": ["The values leave out spin–orbit coupling.", "The remaining notes are on the crystal's structure and ground state.", "r²SCAN can give a metal moments that are too large, or that the real one lacks, and can choose the wrong order."], "values": {"is_altermagnet": false, "largest_spin_moment_within_a_sphere_μB": 2.45}, "structure": {"cell": {"a": 4.017, "c": 6.809}, "sites": [["Ir", "4d", 0, 0.5, 0.25], ["Cr", "2a", 0, 0, 0], ["Ga", "2b", 0, 0, 0.5]], "relaxed_in": "r²SCAN", "starting_structure": "a calculated one from the Alexandria database"}, "ground_state": {"method": "r²SCAN", "program": "dft", "energy_above_hull_meV_per_atom": 0, "magnetic_order": "antiferromagnetic"}, "notes_on_the_results": {"notes": ["In the calculated order, spins are opposed in all of the Cr–Cr pairs at 4.02 Å and in half at 4.43 Å. The real crystal's pattern can be another.", "It isn't an altermagnet, since a translation takes one spin's atoms to the other's, which makes the two spins' bands the same at every k-point. None of the orders that were searched is one."]}}